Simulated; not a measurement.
{"material": "amorphous SiO₂/largely crystalline HfO₂ with an oxide layer of 50% In and 50% Nd", "family": "dipole layers between amorphous silica and largely crystalline hafnia", "design": {"dopant": "Nd", "codopant": "In", "share": 50}, "added_cations_1e14_per_cm2": {"In": 3.63, "Nd": 3.63}, "method": "Learned potentials made this structure. NEP89 quenched the two films, and PET-MAD relaxed them, and then, with every mass set to 25 u, melted the middle of the stack at 5000 K, held it at 3200 K for 4.5 ps, cooled it to 1400 K in 9 ps and then to 100 K, and relaxed it. r²SCAN in our DFT code at 500 eV (PAW, Γ point, dipole correction) then relaxed it for up to 12 steps, towards 0.12 eV/Å. Atoms tagged 0 stayed where the potentials put them, and those tagged 2 moved as one body. The undoped stacks' and crystalline oxides' values were calculated beforehand in our DFT code, with the same PAW files. A threshold shift is the vacuum step of a blank, which is the same stack with a layer of HfO₂, less this stack's. The learned potential is poor for open 4f shells, so it melted La in place of Nd, and only the DFT relaxation tells the two apart. There Nd is trivalent, with its 4f electrons held in the core, so their levels are left out of the gap.", "check_against_measurements": "This method missed its check: for six elements, differences between mean shifts were 0.32 V off, where 0.25 was allowed and predicting no change gives 0.44. That supports a large change's direction, and not its size. The other quantities are unchecked. No measured shift was compared for In. No measured shift was compared for Nd.", "limits": "There is no silicon channel, gate metal or fixed charge, and the layer was put at the interface by hand. The potentials have no explicit long-range electrostatics. PET-MAD's energies favour large dipoles more than r²SCAN's do, so it probably exaggerates differences between layers. The slab's free faces can set its gap. The melt's height is fixed by an assumed volume for each oxide, which the added thickness mostly repeats.", "note": "This is one small glass. Its step scatters from glass to glass by 0.6 to 1.2 V, depending on the layer, so only the mean of many is a prediction. A state's shares are as our DFT code divides it among the atoms, and another division would give other shares.", "caution": "Some of these results are doubtful; see the notes after them.", "zero_of_the_shifts": "The blank only adds HfO₂ to HfO₂, which should shift nothing, yet its vacuum step lies 0.26 ± 0.05 V from that of the stack with no layer, for an unknown cause. So the zero of these shifts is unsure by about that much, and those from the blank were mostly more negative than the measured ones.", "threshold_shift_of_all_cells_V": {"mean": -0.443, "standard_error": 0.072, "cells": 127, "mean_from_the_stack_with_no_layer": -0.181}, "r2SCAN": {"vacuum_step_hafnia_less_silica_eV": 0.059, "slab_gap_eV": 2.996, "highest_filled_state_shares": {"Si": 0.0, "O": 0.95, "Hf": 0.03, "Nd": 0.0, "In": 0.01}, "lowest_empty_state_shares": {"Si": 0.09, "O": 0.57, "Hf": 0.03, "Nd": 0.05, "In": 0.27}, "threshold_shift_V": -1.685, "largest_force_left_eV_per_angstrom": 0.184, "dopants": {"In": {"effective_coordination_number": 5.09, "oxygen_bond_angstrom": 2.145, "share_of_its_oxygens_on_Si": 0.58, "share_of_its_oxygens_on_Hf": 0.53}, "Nd": {"effective_coordination_number": 4.69, "oxygen_bond_angstrom": 2.376, "share_of_its_oxygens_on_Si": 0.68, "share_of_its_oxygens_on_Hf": 0.63}}, "Si_O_Si_bridges": 36, "oxygens_on_one_Si": 24, "O_O_bonds": 0}, "structure_from_the_learned_potentials": {"cell_angstrom": [10.5, 10.5, 29.0], "elements": "Si Si O O Si O O Si O Si Si Si O O O O Si Si O O O O Si O O O O O Si O Si O O O O O Si O Si O Si O O O O O O O O O Si O Si Si Si Si O Si O O O O O Si Si O O O O O O Si O O O O O O Hf O O O O O Hf O O Hf O Hf O O Hf O O O Hf Hf O Hf Hf O O Hf O O O O Hf Hf O Hf Hf Hf O O O O Hf O O O O O O O Hf O Hf Hf O O Hf O O O O Hf Hf Hf O Hf O O O O Nd Nd O O O O In Nd O O O O In O O In In Nd", "tags": "10011110111001011101001010100101101010011100011111101000111000010011101011221221211222222111112112122221121222212121111222111111212221212121112211111111111111111111", "positions_angstrom": [[10.224, 0.83, 15.49], [10.06, 7.42, 6.205], [2.42, 7.739, 7.343], [3.817, 8.281, 9.749], [10.477, 8.688, 13.996], [0.717, 3.498, 9.468], [7.23, 9.284, 12.759], [6.4, 3.985, 6.751], [4.834, 9.794, 11.831], [6.312, 0.07, 12.293], [5.999, 9.677, 17.089], [7.18, 6.887, 5.899], [9.618, 8.591, 7.257], [6.38, 0.673, 16.614], [2.889, 2.609, 8.268], [0.59, 9.284, 9.4], [7.876, 3.635, 9.359], [0.023, 4.796, 10.254], [6.654, 5.325, 5.809], [6.659, 3.621, 10.397], [2.307, 5.9, 5.548], [6.117, 7.909, 5.168], [5.124, 3.448, 10.873], [0.992, 3.598, 6.742], [4.176, 4.367, 9.892], [8.722, 7.001, 5.339], [7.201, 6.656, 13.446], [6.251, 1.048, 8.315], [8.091, 9.01, 7.622], [0.106, 1.794, 14.235], [3.432, 8.661, 8.194], [1.835, 0.746, 10.614], [0.774, 6.837, 16.65], [0.709, 1.144, 8.189], [8.43, 2.059, 9.331], [4.889, 4.062, 7.321], [7.285, 7.712, 12.241], [2.571, 5.163, 8.022], [4.986, 8.916, 5.793], [6.052, 1.325, 13.268], [1.513, 0.049, 9.148], [9.501, 7.399, 14.227], [0.806, 8.001, 5.301], [0.138, 6.085, 6.966], [6.625, 2.439, 6.17], [1.71, 4.286, 16.425], [7.064, 0.63, 10.963], [0.571, 5.317, 14.269], [4.762, 3.404, 17.769], [10.408, 4.393, 11.852], [4.552, 8.194, 11.212], [2.778, 10.134, 8.186], [1.36, 5.746, 15.633], [1.266, 2.675, 8.076], [3.678, 4.028, 8.388], [6.469, 0.862, 6.69], [6.089, 7.632, 11.118], [7.481, 1.826, 16.704], [9.913, 9.829, 15.033], [7.447, 4.266, 7.951], [7.717, 10.283, 6.634], [4.834, 8.659, 7.399], [3.55, 8.438, 5.106], [7.425, 0.728, 9.415], [1.484, 5.181, 6.796], [7.299, 7.582, 7.384], [2.548, 2.35, 18.338], [8.031, 9.727, 9.088], [7.59, 2.513, 18.186], [5.354, 0.035, 5.766], [4.623, 1.947, 10.821], [2.321, 7.546, 5.729], [2.408, 7.647, 20.196], [8.074, 4.218, 20.16], [3.607, 4.24, 23.842], [6.052, 7.735, 23.89], [4.495, 9.698, 17.698], [6.372, 5.983, 22.078], [7.489, 0.735, 22.358], [0.074, 2.766, 18.892], [3.651, 5.98, 21.882], [10.428, 9.326, 12.474], [2.577, 4.182, 20.222], [8.906, 9.482, 21.881], [7.49, 4.234, 22.364], [8.86, 7.735, 23.839], [3.606, 0.736, 23.833], [2.241, 7.732, 22.36], [6.048, 0.73, 23.883], [1.498, 4.157, 18.539], [5.651, 5.173, 15.098], [7.683, 7.648, 20.298], [8.417, 9.419, 19.621], [5.757, 8.711, 15.781], [8.854, 0.737, 23.834], [0.709, 6.238, 10.22], [1.22, 7.475, 18.545], [10.154, 5.983, 23.467], [2.824, 5.906, 18.18], [2.241, 4.234, 22.364], [4.906, 9.481, 23.461], [6.371, 2.485, 22.076], [1.126, 9.484, 22.08], [6.164, 3.472, 14.039], [3.072, 0.413, 14.127], [6.051, 4.23, 23.893], [8.708, 7.125, 11.575], [8.9, 2.488, 21.882], [4.903, 5.981, 23.469], [2.238, 0.735, 22.362], [3.65, 2.491, 21.883], [8.916, 6.144, 19.696], [7.492, 7.732, 22.363], [4.144, 4.839, 16.454], [1.122, 5.982, 22.073], [0.307, 5.635, 19.234], [1.503, 8.339, 14.346], [9.906, 8.041, 19.141], [8.845, 2.261, 19.773], [8.858, 4.24, 23.839], [3.654, 9.48, 21.877], [1.121, 2.483, 22.072], [4.826, 0.839, 19.821], [4.935, 7.938, 19.837], [7.642, 0.705, 20.286], [8.098, 5.779, 17.917], [1.202, 0.808, 18.544], [2.151, 2.731, 12.683], [10.153, 9.482, 23.469], [4.109, 6.193, 19.789], [0.802, 7.731, 23.889], [0.797, 0.735, 23.891], [4.903, 2.483, 23.468], [2.237, 0.524, 20.223], [0.801, 4.231, 23.89], [1.118, 0.956, 16.385], [3.61, 7.734, 23.832], [3.827, 9.612, 19.677], [10.152, 2.484, 23.466], [9.206, 5.654, 13.173], [5.202, 4.435, 20.065], [4.098, 2.657, 19.681], [6.377, 9.482, 22.07], [8.9, 5.985, 21.881], [3.677, 7.317, 12.218], [3.914, 3.436, 14.854], [7.099, 6.849, 15.952], [0.177, 1.959, 11.917], [7.264, 9.157, 17.974], [2.924, 6.156, 15.212], [8.0, 4.144, 13.494], [8.98, 4.707, 9.791], [6.568, 4.417, 18.445], [2.978, 5.241, 12.93], [8.981, 1.315, 16.376], [5.376, 6.04, 17.591], [9.847, 0.373, 19.159], [7.024, 2.988, 15.74], [3.397, 1.017, 12.137], [1.963, 9.369, 18.104], [5.023, 4.118, 12.352], [2.242, 2.223, 14.871], [10.446, 8.081, 10.82], [3.184, 9.059, 15.556]]}, "structure_after_r2SCAN": {"cell_angstrom": [10.5, 10.5, 29.0], "elements": "Si Si O O Si O O Si O Si Si Si O O O O Si Si O O O O Si O O O O O Si O Si O O O O O Si O Si O Si O O O O O O O O O Si O Si Si Si Si O Si O O O O O Si Si O O O O O O Si O O O O O O Hf O O O O O Hf O O Hf O Hf O O Hf O O O Hf Hf O Hf Hf O O Hf O O O O Hf Hf O Hf Hf Hf O O O O Hf O O O O O O O Hf O Hf Hf O O Hf O O O O Hf Hf Hf O Hf O O O O Nd Nd O O O O In Nd O O O O In O O In In Nd", "tags": "10011110111001011101001010100101101010011100011111101000111000010011101011221221211222222111112112122221121222212121111222111111212221212121112211111111111111111111", "positions_angstrom": [[10.157, 0.453, 15.286], [10.06, 7.42, 6.205], [2.42, 7.739, 7.343], [3.747, 8.19, 9.709], [10.369, 8.275, 14.088], [0.747, 3.422, 9.476], [7.198, 9.12, 12.629], [6.4, 3.985, 6.751], [4.823, 9.693, 11.672], [6.281, -0.095, 12.2], [5.937, 9.163, 16.777], [7.18, 6.887, 5.899], [9.618, 8.591, 7.257], [6.502, 0.069, 16.211], [2.889, 2.609, 8.268], [0.567, 9.236, 9.444], [7.913, 3.673, 9.354], [-0.01, 4.623, 10.298], [6.654, 5.325, 5.809], [6.727, 3.72, 10.433], [2.307, 5.9, 5.548], [6.117, 7.909, 5.168], [5.165, 3.473, 10.832], [0.992, 3.598, 6.742], [4.204, 4.4, 9.868], [8.722, 7.001, 5.339], [7.096, 6.467, 13.285], [6.251, 1.048, 8.315], [8.091, 9.01, 7.622], [0.063, 1.389, 14.025], [3.432, 8.661, 8.194], [1.868, 0.68, 10.578], [0.491, 6.079, 16.476], [0.709, 1.144, 8.189], [8.422, 2.08, 9.338], [4.889, 4.062, 7.321], [7.227, 7.544, 12.11], [2.571, 5.163, 8.022], [4.986, 8.916, 5.793], [5.899, 1.13, 13.17], [1.49, 0.007, 9.132], [9.346, 7.009, 14.301], [0.806, 8.001, 5.301], [0.138, 6.085, 6.966], [6.625, 2.439, 6.17], [1.48, 3.648, 16.059], [7.092, 0.596, 10.961], [0.51, 5.0, 13.913], [4.594, 2.904, 17.51], [10.025, 3.987, 11.721], [4.503, 8.089, 11.154], [2.778, 10.134, 8.186], [1.198, 5.187, 15.373], [1.266, 2.675, 8.076], [3.678, 4.028, 8.388], [6.469, 0.862, 6.69], [6.017, 7.49, 11.0], [7.416, 1.353, 16.463], [9.656, 9.47, 14.949], [7.447, 4.266, 7.951], [7.717, 10.283, 6.634], [4.834, 8.659, 7.399], [3.55, 8.438, 5.106], [7.426, 0.737, 9.414], [1.484, 5.181, 6.796], [7.299, 7.582, 7.384], [2.432, 1.741, 18.045], [8.037, 9.739, 9.075], [7.386, 1.859, 18.008], [5.354, 0.035, 5.766], [4.687, 1.966, 10.692], [2.321, 7.546, 5.729], [2.294, 6.998, 19.884], [7.97, 3.589, 19.87], [3.474, 3.593, 23.545], [5.919, 7.087, 23.593], [4.471, 9.337, 17.443], [6.239, 5.335, 21.781], [7.356, 0.088, 22.061], [-0.032, 2.129, 18.645], [3.518, 5.332, 21.584], [10.476, 8.866, 12.564], [2.432, 3.548, 19.923], [8.773, 8.835, 21.584], [7.357, 3.586, 22.067], [8.727, 7.088, 23.542], [3.473, 0.088, 23.536], [2.108, 7.084, 22.062], [5.914, 0.083, 23.586], [1.35, 3.537, 18.261], [5.593, 4.923, 15.072], [7.568, 7.01, 19.99], [8.306, 8.774, 19.335], [5.557, 8.203, 15.51], [8.721, 0.09, 23.537], [0.818, 5.965, 10.605], [1.11, 6.879, 18.25], [10.021, 5.335, 23.17], [2.688, 5.276, 17.869], [2.108, 3.587, 22.067], [4.772, 8.833, 23.164], [6.238, 1.838, 21.778], [0.993, 8.836, 21.783], [5.995, 3.222, 14.014], [2.999, 0.251, 13.922], [5.918, 3.582, 23.596], [8.656, 6.98, 11.448], [8.766, 1.841, 21.584], [4.77, 5.334, 23.172], [2.104, 0.087, 22.065], [3.517, 1.843, 21.586], [8.818, 5.51, 19.412], [7.359, 7.085, 22.066], [4.06, 4.459, 16.336], [0.989, 5.335, 21.775], [0.215, 5.018, 19.004], [1.351, 7.975, 14.602], [9.805, 7.424, 18.856], [8.726, 1.606, 19.502], [8.725, 3.593, 23.542], [3.521, 8.833, 21.58], [0.988, 1.836, 21.775], [4.698, 0.267, 19.623], [4.81, 7.393, 19.577], [7.527, 0.039, 19.992], [7.984, 5.176, 17.628], [1.082, 0.206, 18.272], [2.136, 2.687, 12.58], [10.02, 8.835, 23.172], [4.028, 5.621, 19.493], [0.669, 7.083, 23.592], [0.664, 0.087, 23.594], [4.77, 1.836, 23.171], [2.087, -0.125, 19.934], [0.668, 3.583, 23.592], [1.078, 0.419, 16.125], [3.477, 7.086, 23.535], [3.733, 9.05, 19.409], [10.019, 1.836, 23.169], [9.035, 5.403, 13.061], [5.088, 3.801, 19.844], [3.973, 2.084, 19.42], [6.244, 8.834, 21.773], [8.767, 5.338, 21.584], [3.605, 7.248, 12.164], [3.971, 3.053, 14.727], [7.08, 6.473, 15.814], [0.208, 1.777, 11.837], [7.162, 8.488, 17.62], [2.763, 5.618, 15.03], [7.874, 3.991, 13.603], [9.068, 4.775, 9.575], [6.459, 3.817, 18.207], [2.884, 5.144, 12.758], [8.987, 1.13, 16.146], [5.238, 5.533, 17.614], [9.707, -0.256, 18.82], [6.835, 2.579, 15.658], [3.491, 1.029, 12.046], [1.91, 8.771, 17.765], [4.959, 4.063, 12.318], [2.156, 2.0, 14.744], [10.494, 7.889, 10.81], [3.109, 8.995, 15.417]]}, "notes_on_the_results": {"known_limit": "Where our DFT code holds a lanthanide's 4f shell in the core, it uses pslibrary's PAW files with an added f projector. That projector was set by agreement with VASP, so a repeat in VASP isn't wholly independent. "}, "run_times": ["melt and quench of 2 cells with the learned potential PET-MAD, 64 runs (164 atoms): 2,757 to 4,960 s each on 4 vCPUs (AMD EPYC, Intel Xeon).", "r²SCAN relaxation in our DFT code, 127 runs (164 atoms): 118 to 1,465 s each on 16 vCPUs (AMD EPYC, Intel Xeon).", "HSE06 single point in our DFT code, 4 runs (164 atoms): 840 to 1,235 s each on 16 vCPUs (Intel Xeon)."]}